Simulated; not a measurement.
{"material": "amorphous Ge₂₃As₁₇Se₆₀", "nominal_atomic_percent": {"As": 17.0, "Ge": 23.0, "Se": 60.0}, "how_its_cells_were_made": "A learned potential (a NEP) cooled 6 melts of about 100 atoms (starting temperature 1200 K) at 0.7 K/ps, under 0.3 GPa, and another, PET-MAD, annealed them. VASP, in r²SCAN+rVV10 without spin, then relaxed each glass's atoms and volume at 0 K. The melts were cooled under a load, which was chosen to bring six trial glasses near their measured densities. So fast a quench leaves more disorder than a real glass has, and the composition may really crystallise or unmix.", "cell": "Number 5 of 6. One cell's values scatter about the glass's.", "atoms_in_the_cell": {"As": 16, "Ge": 22, "Se": 58}, "structure": {"method": "A learned potential's quench, last relaxed in r²SCAN+rVV10 by our DFT code.", "cubic_cell_side_angstrom": 14.178, "positions_angstrom": {"As": [[5.73, 12.9, 7.04], [0.05, 5.48, 1.16], [0.36, 7.33, 6.38], [2.2, 8.92, 5.78], [10.52, 0.5, 14.16], [12.06, 2.75, 7.67], [10.2, 8.82, 4.08], [1.06, 2.33, 11.97], [1.3, 12.14, 8.42], [1.16, 10.41, 10.24], [3.04, 4.9, 0.19], [7.45, 12.48, 13.77], [2.25, 13.87, 9.93], [1.8, 6.7, 8.33], [7.68, 4.36, 2.66], [7.57, 3.56, 9.63]], "Ge": [[5.05, 13.54, 3.62], [6.97, 10.37, 3.84], [12.98, 1.07, 4.79], [5.65, 7.74, 4.63], [11.77, 3.78, 10.91], [6.95, 12.4, 10.09], [8.3, 7.25, 10.2], [11.68, 6.86, 10.99], [3.86, 5.25, 5.49], [1.55, 13.85, 3.15], [5.69, 8.07, 11.61], [5.56, 0.81, 8.41], [1.45, 3.23, 3.85], [3.52, 4.97, 11.91], [4.19, 11.34, 12.17], [5.89, 3.33, 14.06], [12.56, 8.63, 14.09], [11.51, 11.57, 0.09], [3.49, 0.61, 0.47], [10.35, 3.47, 4.27], [11.79, 9.67, 6.72], [13.02, 12.71, 9.1]], "Se": [[9.96, 8.16, 6.4], [13.65, 13.1, 4.01], [12.43, 9.69, 4.42], [10.39, 5.25, 12.2], [12.0, 2.29, 3.02], [9.19, 11.06, 4.13], [7.45, 6.66, 12.33], [5.43, 3.59, 11.49], [1.2, 1.78, 1.99], [0.6, 2.24, 5.83], [6.92, 8.21, 2.72], [8.25, 3.81, 0.39], [5.35, 1.06, 2.03], [3.09, 13.84, 4.95], [1.86, 11.5, 12.34], [3.41, 8.41, 7.76], [1.62, 4.29, 10.7], [0.32, 5.29, 3.59], [3.55, 7.17, 11.03], [10.35, 12.93, 1.64], [8.42, 5.51, 8.58], [2.79, 4.66, 7.49], [10.97, 4.43, 6.33], [3.81, 3.46, 3.98], [6.71, 0.54, 10.46], [7.83, 12.1, 7.92], [0.18, 0.94, 10.21], [5.18, 13.28, 13.14], [4.72, 11.46, 9.85], [1.85, 6.94, 0.49], [5.24, 9.58, 13.38], [2.42, 12.67, 1.35], [8.26, 2.4, 4.0], [8.19, 0.56, 13.48], [13.6, 10.61, 0.7], [11.27, 11.75, 7.56], [3.24, 7.27, 4.17], [5.27, 11.41, 2.56], [11.72, 13.23, 12.6], [8.24, 11.37, 11.74], [12.7, 5.39, 9.39], [3.26, 1.35, 8.44], [6.64, 8.8, 9.55], [11.44, 0.71, 6.56], [13.57, 8.78, 8.03], [10.36, 9.49, 13.87], [13.03, 10.84, 10.75], [5.24, 5.62, 0.67], [10.59, 2.19, 9.59], [9.78, 5.46, 3.14], [6.86, 13.8, 5.13], [6.02, 9.64, 5.94], [6.65, 2.82, 7.58], [10.3, 8.53, 10.07], [13.58, 7.61, 12.19], [12.45, 7.02, 1.64], [6.16, 5.74, 5.75], [13.06, 3.01, 12.75]]}}, "density": {"method": "The volume that VASP's r²SCAN+rVV10 gave after the learned potential's quench.", "known_error": "It was about 4% under the measured density in 32 chalcogenide glasses and films.", "g_per_cm3": 4.3}, "thermal_conductivity": {"method": "Calculated by the harmonic theory of Allen and Feldman, in r²SCAN+rVV10 without spin, by our plane-wave PAW DFT code. That relaxed the cell's atoms again at its volume, to 0.003 eV/Å, and found its force constants by perturbation theory, at 300 eV and Γ. They were interpolated to 4×4×4 wavevectors, with the long-ranged forces of the Born charges. A mode's diffusivity sums its couplings to the others by the heat flux, and we gave that sum's delta function a Gaussian's standard deviation of 0.42 meV, which is four spacings of the lower half of the modes. The modes have Bose–Einstein statistics, and the structure is frozen at every temperature. Anharmonicity, the long free paths of sound waves, any electrons' heat and a film's interfaces are left out.", "known_error": "It usually reads low, and it failed its check on changes. For about 35 chalcogenide glasses and films at room temperature, it gave a median of about 0.75 of the measured value, and 0.6 to 1.15 for eight in ten. Most bulk selenides read about 0.7, as did Ge₂Sb₂Te₅, the best-measured film, while one laboratory's films and two Te-rich glasses mostly read high. It followed the changes among bulk Ge–Ga–Se glasses, but among like tellurides it did worse than assuming none. Other temperatures are unchecked, and many such glasses soften or crystallise below 600 K.", "at_300_k_w_per_m_k": 0.152, "along_x_y_and_z_at_300_k_w_per_m_k": [0.168, 0.159, 0.128], "by_temperature_w_per_m_k": {"100 K": 0.135, "150 K": 0.144, "200 K": 0.148, "250 K": 0.151, "300 K": 0.152, "400 K": 0.153, "500 K": 0.154, "600 K": 0.154}}, "dielectric_response": {"method": "Perturbation theory in r²SCAN+rVV10 by our DFT code, on one shifted k-point, with the ions' part from the harmonic modes at Γ. One soft mode can dominate that part in a cell.", "known_error": "These weren't checked against measurements, and defect levels in a quenched cell's gap can inflate them. In 99 chalcogenide cells the electronic constant was a median 6% above that of a method in VASP, and the static one 9%.", "electronic_dielectric_constant": 7.31, "static_dielectric_constant": 10.5, "mean_born_charges_e": {"As": 1.27, "Ge": 2.34, "Se": -1.24}}, "run_times": ["r²SCAN+rVV10 relaxation, perturbation theory with a field and Allen–Feldman sums in our DFT code (96 atoms): 894 s on 16 vCPUs (AMD EPYC)."]}